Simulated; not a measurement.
{"formula": "Nb3As", "space_group": "P4_2/n", "property": "surface energy and work function", "of": {"face": "(1 1 0)", "termination": "Nb, with Nb at 0.33 Å and Nb at 0.50 Å beneath it as cut"}, "method": {"name": "r²SCAN on a slab", "program": "dft", "known_error": "In our r²SCAN tests, work functions were 0.2 eV too low on average and up to 0.7 (37 faces of 16 crystals), and five elements' mean surface energies within 21% of measurement; compounds' are untested."}, "notes": ["The surface stress is rough: in our test on one face of a metal, it went from 0.8 to 1.9 N/m with the mesh and the thickness.", "The cut breaks 36.7 Nb–Nb (2.86 to 3.56 Å) and 15.7 Nb–As (2.61 to 2.96 Å) bonds per nm², for the two new faces together.", "The slab is bare and stoichiometric. A learned potential (PET-OMat) chose its cut and starting positions, from which r²SCAN relaxed it. A reconstruction may have been missed, and no other thickness was tried."], "caution": "The crystal's structure or ground state is in some doubt; see the notes after the results.", "values": {"surface_energy_J_per_m2": 1.66, "work_function_eV": 3.42, "tensile_surface_stress_averaged_over_directions_N_per_m": 0.5, "outer_atoms_move_out_from_slab_middle_A": {"Nb": -0.41}}, "structure": {"origin_choice": 2, "cell": {"a": 10.307, "c": 5.229}, "sites": [["Nb", "8g", 0.0362, 0.5559, 0.2394], ["Nb", "8g", 0.1011, 0.2384, 0.0196], ["Nb", "8g", 0.1563, 0.6657, 0.7264], ["As", "8g", 0.0436, 0.2286, 0.521]], "relaxed_in": "r²SCAN", "starting_structure": "a measured one from the Crystallography Open Database", "slab": {"atoms": 64, "thickness_A": 14.6, "surface_cell": {"a": 5.23, "b": 14.58, "gamma": 90.0}}}, "ground_state": {"method": "r²SCAN", "program": "dft", "energy_above_hull_meV_per_atom": 0, "magnetic_order": "none"}, "notes_on_the_results": {"notes": ["The remaining notes are on the crystal's structure and ground state.", "Learned potentials relaxed some other structures of this formula and put them higher, and DFT didn't calculate them, so one may still be lower."]}, "run_times": {"this_property": ["The learned potential PET-OMat, first guess at the structure, which DFT may not use (32 atoms): 17 s on 4 vCPUs (AMD EPYC).", "The learned potential PET-OMat, screening and relaxations of candidate slabs, 4 runs: from 67 s (at most 112 atoms, 1 face) to 3.3 min (at most 112 atoms, 10 faces) on 16 vCPUs (AMD EPYC), summing to 8.9 min.", "r²SCAN relaxation in a fixed cell (64 atoms, 21 k-points, cell with vacuum, 7 steps): 94 s on 16 vCPUs (AMD EPYC).", "r²SCAN single point (64 atoms, 44 k-points, cell with vacuum): 99 s on 16 vCPUs (Intel Xeon).", "r²SCAN single point (32 atoms, 396 k-points): 3.1 min on 4 vCPUs (AMD EPYC 9R45).", "r²SCAN relaxation in a fixed cell, 4 runs (cell with vacuum): from 71 s (32 atoms, 28 k-points, 7 steps) to 2.1 min (64 atoms, 16 k-points, 8 steps) on 16 vCPUs, summing to 6.3 min.", "r²SCAN single point, 2 runs (32 atoms): 5 s (462 k-points) and 5 s (66 k-points, cell with vacuum) on one H100 GPU.", "r²SCAN single point, 3 runs (cell with vacuum): from 59 s to 75 s (both of those: 64 atoms, 36 k-points) on 16 vCPUs (AMD EPYC), summing to 3.3 min.", "r²SCAN single point (32 atoms, 468 k-points): 82 s on 4 vCPUs (AMD EPYC 9R45).", "Together these used 6.1 vCPU-hours and 10 s of an H100.", "These runs were for 5 cuts of its faces together."]}}